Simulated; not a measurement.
{"formula": "TiO2", "space_group": "P4_2/mnm", "property": "the thermal expansion, the Grüneisen parameter, and the volume and bulk modulus when warm", "method": {"name": "quasi-harmonic phonons, starting from the crystal as relaxed in r²SCAN", "program": "The DFT code; the learned potential PET-OMAD; the learned potential PET-MAD; the learned potential PET-OMat", "settings": {"functional": "r2SCAN", "axes": true}, "run_in": "r²SCAN", "in_general": "Phonons at a few wavevectors are calculated with the crystal pulled and pushed, after relaxing it in the chosen functional. Grüneisen's relation gives the expansion, at the volume of 0 K. Further anharmonicity and magnetic disorder are left out. For 50 simple crystals at 300 K, PBEsol and r²SCAN were typically 5–10% off measurement, and one time in ten a quarter off (Adachi, 2009; Corruccini and Gniewek, 1961; others). The DFT code gives the forces and stresses. Our own scripts take the compliance and the phonons by finite differences, and sum over the modes. Learned potentials, on structures that they relaxed, usually guide the choice of wavevectors and swelling."}, "caution": "Some of these results are doubtful; see the notes after them.", "values": {"mean_linear_thermal_expansion_at_300_K_by_r²SCAN_in_10⁻⁶/K": null, "mean_linear_thermal_expansion_from_300_to_1000_K_by_r²SCAN_in_10⁻⁶/K": null, "mean_Grüneisen_parameter_at_300_K_by_r²SCAN": null, "thermal_pressure_coefficient_at_300_K_by_r²SCAN_in_MPa/K": null, "Reuss_bulk_modulus_at_300_K_by_r²SCAN_in_GPa": null, "heat_capacity_at_constant_pressure_at_300_K_by_r²SCAN_in_J/(K·mol_of_atoms)": null, "volume_at_300_K_with_vibrations_by_r²SCAN_in_Å³_per_atom": null, "mean_linear_thermal_expansion_at_300_K_in_the_full_quasi-harmonic_approximation_by_r²SCAN_in_10⁻⁶/K": null, "share_of_the_positive_part_of_the_expansion_at_300_K_that_modes_with_a_negative_Grüneisen_parameter_cancel_by_r²SCAN_in_%": null, "thermal_expansion_along_a_at_300_K_by_r²SCAN_in_10⁻⁶/K": null, "thermal_expansion_along_b_at_300_K_by_r²SCAN_in_10⁻⁶/K": null, "thermal_expansion_along_c_at_300_K_by_r²SCAN_in_10⁻⁶/K": null, "lowest_thermal_expansion_in_any_direction_at_300_K_by_r²SCAN_in_10⁻⁶/K": null, "highest_thermal_expansion_in_any_direction_at_300_K_by_r²SCAN_in_10⁻⁶/K": null}, "structure": {"cell": {"a": 4.597, "c": 2.953}, "sites": [["Ti", "2a", 0, 0, 0], ["O", "4f", 0.3046, 0.3046, 0]], "relaxed_in": "r²SCAN", "starting_structure": "a measured one from the Crystallography Open Database"}, "notes_on_the_results": {"notes": ["Thermal expansion, quasi-harmonic to first order, in the DFT code with r²SCAN. The expansion isn't settled, since some modes change so steeply with strain that the approximation fails by 300 K, as it does near a soft mode or in a very anharmonic crystal. The mode most at fault lies at 59 cm⁻¹, with 100% of its kinetic energy on Ti, and has a Grüneisen parameter of 41.2. Taken at face value it gives a mean linear coefficient of 26.1 × 10⁻⁶/K. The numbers that follow may be far off, and aren't counted as results. The phonons are frozen waves at 3 special wavevectors, in supercells of up to 24 atoms, with the crystal pulled and pushed by up to 0.8%. The wavevectors were chosen from the lattice alone, since none of the learned potentials could guide the choice.", "At 300 K the mean linear coefficient is 26.1 × 10⁻⁶/K: 24.4 across c and 29.6 along c. The mean coefficient is 21.4 at 100 K, 24.6 at 200 K, 26.9 at 400 K and 27.3 at 500 K. By 700 K its length along an axis has changed by over 1.7%, beyond which this first-order theory isn't trusted. At face value, and if the crystal stays solid, it gives 27.8 at 700 K, 28.0 at 1000 K, 28.1 at 1300 K and an average of 27.5 from 300 to 1000 K, which isn't counted as a result. The modes and the stiffness are kept as at 0 K, so a real crystal's coefficient usually rises further when hot.", "At 300 K the coefficient is the mean Grüneisen parameter, 5.83, times the heat capacity, 2.98 J/(K cm³), over three times the bulk modulus, 221.7 GPa by Reuss's bound, all at the volume that zero-point motion gives at 0 K. The first two multiply to the thermal pressure coefficient, by which the pressure rises at fixed volume: 17.36 MPa/K. The full quasi-harmonic approximation, which lets the crystal soften as it swells, runs away by 300 K. Here the full approximation takes each frequency as a straight line in the strain. In our test on seven cubic crystals, a fifth to a third of its rise over the first-order value came from that simplification.", "The lowest third of the modes, at 169 cm⁻¹ on average and with 60% of their kinetic energy on Ti, have a Grüneisen parameter of 12.04, and add 22.3 × 10⁻⁶/K to the mean coefficient. For the middle third (360 cm⁻¹, 75% on O) those are 1.37 and 2.1, and for the highest (585 cm⁻¹, 86% on O) 1.55 and 1.7. Each parameter may be off by 0.4 or more. Modes with a negative Grüneisen parameter cancel under 1% of what the rest adds.", "If the cell were held, the thermal pressure would grow by 16.20 across c and 22.72 along c, in MPa/K. The compliances that turn that into strain, at the volume of 0 K, are S₁₁ + S₁₂ = 2.72, S₁₃ = −0.87 and S₃₃ = 2.54 per TPa.", "Zero-point motion changes the static crystal's volume by +0.88%, and warming to 300 K by a further +1.91%, which makes 10.69 Å³ per atom. That takes the bulk modulus from the static crystal's 230.3 GPa to 202.8. The heat capacity at 300 K is 18.8 J/(K·mol of atoms) at constant volume, and 21.4 at constant pressure.", "The calculated modes' frequencies follow, in cm⁻¹ at the volume of 0 K, with each one's Grüneisen parameter under an even pressure in brackets. At X, which stands for 25.0% of the zone: 2 × 52 (29), 2 × 198 (−0.28), 2 × 267 (2.80), 2 × 276 (3.77), 2 × 322 (0.49), 2 × 383 (1.15), 2 × 453 (1.56), 2 × 547 (1.21), 2 × 793 (1.60). At q = (1/2, 0, 1/4), which stands for 50.0% of the zone: 2 × 100 (14), 2 × 211 (0.19), 2 × 258 (−0.02), 2 × 307 (1.14), 2 × 363 (1.28), 2 × 421 (1.59), 2 × 457 (1.88), 2 × 546 (1.41), 2 × 735 (1.46). At R, which stands for 25.0% of the zone: 2 × 36 (67), 2 × 97 (10), 2 × 235 (−0.05), 2 × 323 (−0.03), 2 × 382 (1.48), 2 × 468 (2.07), 2 × 515 (0.93), 2 × 550 (1.69), 2 × 669 (1.31). Here q is in the reciprocal axes of the conventional cell.", "In DFT the crystal is stable at the wavevectors that were calculated, at the volume that it has at rest. But in the learned potentials PET-OMAD, PET-MAD and PET-OMat, which relax the structure in place of DFT, the crystal has imaginary modes of 93i, 113i and 110i cm⁻¹ at rest or under a slight strain. None of the distortions that DFT tried, frozen in with nothing relaxed, lowers its energy noticeably. If it has a very soft mode after all, DFT's wavevectors miss what that adds. Left out are defects, melting and other changes of phase, and any anharmonicity beyond the modes' shift with strain."], "on_the_method": {"caveats": ["The full quasi-harmonic approximation, which lets the crystal soften as it swells, runs away by 300 K. Here the full approximation takes each frequency as a straight line in the strain. In our test on seven cubic crystals, a fifth to a third of its rise over the first-order value came from that simplification."]}}, "run_times": {"this_calculation": ["The learned potential PET-OMAD, relaxation, and quasi-harmonic phonons in supercells (6-atom unit cell): 37 s on 4 vCPUs (AMD EPYC).", "The learned potential PET-MAD, relaxation, and quasi-harmonic phonons in supercells (6-atom unit cell): 88 s on 4 vCPUs (AMD EPYC).", "The learned potential PET-OMat, relaxation, and quasi-harmonic phonons in supercells (6-atom unit cell): 67 s on 4 vCPUs (AMD EPYC).", "The learned potential PET-MAD, search for soft phonons and shears in small supercells, with nothing relaxed (6-atom unit cell, 23 irreducible q-points): 43 s on 4 vCPUs (AMD EPYC).", "The learned potential PET-OMat, search for soft phonons and shears in small supercells, with nothing relaxed (6-atom unit cell, 23 irreducible q-points): 34 s on 4 vCPUs (AMD EPYC).", "r²SCAN single point, 42 runs: from 3 s (6 atoms, 350 k-points) to 38 s (12 atoms, 192 k-points) on 4 vCPUs, summing to 16 min.", "r²SCAN single point, 13 runs (24 atoms): from 11 s to 52 s (both of those: 105 k-points) on 16 vCPUs, summing to 4.8 min.", "Together these used 2.6 vCPU-hours."]}}